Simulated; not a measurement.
{"material": "P4₁2₁2 Ti₅Si₄(001) on I4/mcm TiSb₂(110)", "family": "joints between two conductors", "design": {"substrate": "TiSb2", "film": "Ti5Si4", "fit": 1}, "method": "One abrupt interface between two stoichiometric slabs in vacuum, at 0 K, with the film strained to the substrate. Indices are on the axes of each space group's standard setting. Each crystal was relaxed beforehand in r²SCAN+rVV10 in VASP. The learned potential PET-MAD ranked its faces and endings, and with D3 chose the arrangement, and but for magnetic metals and some other magnets set the film's thinning and inner displacements and each slab's far face, which DFT holds as they are. r²SCAN+rVV10 in our DFT code (PAW, 480 eV, dipole correction) relaxed up to 6 Å on each side of the interface, and the same atoms of each slab alone, for up to three pairs of endings. The values are those of the pair with the highest work of separation less the cost of its two cuts, which is the potential's less what the bare slabs gain in DFT.", "check_against_measurements": {"summary": "The works were compared with published values for 30 pairs. The 6 pairs of solid elements, whose values rest on estimated surface energies, were 0.27 J/m² off (root mean square), but the 24 of a metal on a carbide, nitride or boride, mostly measured as liquid drops and then raised by 28% (the median by which the solid metals' calculated surface energies exceed their liquids' measured surface tensions), were 1.3 J/m² too high on average, and their differences hardly beat predicting none (1.15 against 1.26 J/m²). The work functions of 41 faces, nearly all of elements, were 0.31 eV off, and 0.11 eV too low on average. Works between other compounds, and the distance, are unchecked. About a fifth of the library was added after this comparison: most of its magnets, ordered alloys and semimetals, every crystal of over 24 atoms, and those with Pr, Nd or a noble gas.", "properties": {"work of separation": {"bar": "missed, with an error in a change of 1.18 J/m², against a bar of 0.45 and 1.44 for predicting no change", "least_change_taken_as_resolved": "1.45 J/m²"}, "contact potential": {"bar": "missed, with an error in a change of 0.41 eV, against a bar of 0.30 and 0.82 for predicting no change", "least_change_taken_as_resolved": "0.45 eV"}}}, "warnings": ["Only those faces of Ti₅Si₄ that have small cells were tried, so it may have one of lower energy.", "Nothing tests how far the two crystals would react in time, or whether this interface could be grown. Other faces, endings or oxygen contents can give very different values."], "caution": "Some of these results are doubtful; see the notes after them.", "substrate": {"formula": "TiSb2", "space_group": "I4/mcm", "lattice_lengths_A": [6.677, 6.677, 5.785], "face": "(110)", "cells_in_the_ending": 1, "outer_planes_before_relaxing": "Sb, Ti₂ at 0.9 Å, Sb at 1.9 Å", "on_the_relaxed_bare_face": "each element's outermost atom lies at a depth of 0.0 Å for Sb and 1.1 Å for Ti", "bare_work_function_eV": 4.8}, "film": {"formula": "Ti5Si4", "space_group": "P4_12_12", "lattice_lengths_A": [6.679, 6.679, 12.144], "face": "(001)", "cells_in_the_ending": 1, "outer_planes_before_relaxing": "Ti, Ti at 0.4 Å, Si₂ at 0.9 Å, Ti₂ at 1.5 Å", "on_the_relaxed_bare_face": "each element's outermost atom lies at a depth of 0.0 Å for Ti and 0.4 Å for Si", "note": "The lattice lengths are the unstrained crystal's, and the bare levels the strained film's.", "bare_work_function_eV": 3.62}, "fit": "3 cells of Ti₅Si₄(001) on 5 of TiSb₂(110), with [110] along [1-10], in 136.6 Å² and 198 atoms; the film is strained by +2.1% and +0.0% in the plane and −0.4% along its normal", "values": {"work_of_separation_J_per_m2": 2.72, "shortest_distance_across_A": 2.5, "contact_potential_eV": -1.17}, "standard_errors": {}, "definitions": {"work_of_separation_J_per_m2": "The energy to part the interface into two relaxed slabs, with the film still strained.", "shortest_distance_across_A": "The shortest distance between an atom of the substrate and one of the film.", "contact_potential_eV": "The film's work function less the substrate's, on the bare faces that join."}, "search": ["the learned potential PET-MAD, with D3's dispersion, relaxed 48 placings of 6 pairs of endings, and has a work of separation of 2.87 J/m² for this one", "TiSb₂ ends, before relaxing and in one cell of its face, in Sb, Ti₂ at 0.9 Å, Sb at 1.9 Å", "Ti₅Si₄ ends, before relaxing and in one cell of its face, in Ti, Ti at 0.4 Å, Si₂ at 0.9 Å, Ti₂ at 1.5 Å", "Ti₅Si₄ is chiral, and the search may have laid it in either hand"], "other_endings": ["in the same DFT with Ti₅Si₄ ending in Ti, Si₂ at 0.5 Å, Ti₂ at 1.1 Å, Si₂ at 1.8 Å, which ranks 0.42 J/m² behind: contact potential −0.37 eV and work of separation 2.31 J/m², with a bare work function of 4.43 eV for Ti₅Si₄ and Si–Ti nearest across (its joined cell's furthest atom, of Sb, moved 1.14 Å)", "in the same DFT with Ti₅Si₄ ending in Si, Ti at 0.4 Å, Ti at 0.8 Å, Ti at 1.2 Å (the cut goes through a plane of Si₂, and leaves it partly filled, with Si), which ranks 0.44 J/m² behind: contact potential −0.76 eV and work of separation 2.44 J/m², with a bare work function of 4.04 eV for Ti₅Si₄ and Si–Ti nearest across (its joined cell's furthest atom, of Si, moved 2.13 Å; less sure, for a rearranged joined cell)"], "bonding": "shortest distance across 2.50 Å (Si–Ti, the film's atom first); contacts within 1.17 times their covalent radii and 0.7 Å of both atoms' shortest: Si–Ti 6.6 per nm² at 2.50–3.10 Å, Ti–Sb 16.8 per nm² at 2.50–3.38 Å, Si–Sb 2.9 per nm² at 2.68–2.90 Å, Ti–Ti 13.9 per nm² at 2.86–3.38 Å", "structure": {"cell_A": [[-8.053, 4.933, 0.0], [-11.58, -9.865, 0.0], [0.0, 0.0, 38.4]], "symbols": "Sb Sb Sb Ti Ti Sb Sb Sb Sb Ti Ti Sb Sb Sb Sb Ti Ti Sb Sb Sb Sb Ti Ti Sb Sb Sb Sb Ti Ti Sb Sb Sb Sb Ti Ti Sb Sb Sb Sb Ti Ti Sb Sb Sb Sb Ti Ti Sb Sb Sb Sb Ti Ti Sb Sb Sb Sb Ti Ti Sb Sb Sb Sb Ti Ti Sb Sb Sb Sb Ti Ti Sb Sb Sb Sb Ti Ti Sb Sb Sb Sb Ti Ti Sb Sb Sb Sb Ti Ti Sb Ti Si Si Ti Ti Si Si Ti Ti Ti Si Si Ti Ti Si Si Ti Ti Ti Si Si Ti Ti Si Si Ti Ti Ti Si Si Ti Ti Si Si Ti Ti Ti Si Si Ti Ti Si Si Ti Ti Ti Si Si Ti Ti Si Si Ti Ti Ti Si Si Ti Ti Si Si Ti Ti Ti Si Si Ti Ti Si Si Ti Ti Ti Si Si Ti Ti Si Si Ti Ti Ti Si Si Ti Ti Si Si Ti Ti Ti Si Si Ti Ti Si Si Ti Ti Ti Si Si Ti Ti Si Si Ti Ti", "substrate_atoms": 90, "positions_from_the_learned_potential_A": [[-11.87, -2.9, 6.74], [-9.29, -4.48, 6.74], [-14.59, -1.22, 8.03], [-11.83, -1.23, 9.12], [-13.34, -3.7, 9.12], [-10.57, -3.7, 9.96], [-7.77, -5.42, 11.45], [-13.38, -1.98, 11.45], [-10.57, -3.7, 12.88], [-13.34, -3.7, 13.81], [-11.83, -1.23, 13.81], [-14.59, -1.23, 14.63], [-11.76, -2.9, 16.18], [-9.31, -4.36, 16.2], [-14.48, -1.02, 17.5], [-11.85, -1.3, 18.58], [-13.37, -3.8, 18.45], [-10.76, -4.01, 19.47], [-6.33, -2.9, 6.74], [-11.8, 0.45, 6.74], [-9.05, -1.22, 8.03], [-6.29, -1.23, 9.12], [-7.81, -3.7, 9.12], [-5.03, -3.7, 9.96], [-10.28, -0.48, 11.45], [-7.84, -1.98, 11.45], [-5.03, -3.7, 12.88], [-7.8, -3.7, 13.81], [-6.29, -1.23, 13.81], [-9.04, -1.21, 14.74], [-6.26, -2.92, 16.29], [-11.81, 0.51, 16.27], [-8.97, -1.13, 18.09], [-6.15, -1.19, 18.69], [-7.83, -3.77, 18.72], [-4.93, -3.57, 19.86], [-8.85, 2.03, 6.74], [-6.26, 0.45, 6.74], [-3.52, -1.22, 8.03], [-8.81, 3.7, 9.12], [-10.32, 1.23, 9.12], [-7.55, 1.23, 9.96], [-4.75, -0.48, 11.45], [-10.35, 2.95, 11.45], [-7.55, 1.23, 12.88], [-10.32, 1.23, 13.81], [-8.81, 3.7, 13.81], [-3.53, -1.25, 14.7], [-8.78, 1.95, 16.26], [-6.33, 0.45, 16.25], [-3.5, -1.23, 17.71], [-8.74, 3.71, 18.55], [-10.29, 1.37, 18.72], [-6.46, 2.91, 20.22], [-14.89, -7.83, 6.74], [-12.31, -9.42, 6.74], [-17.61, -6.16, 8.03], [-14.85, -6.17, 9.12], [-4.78, 1.23, 9.12], [-13.59, -8.63, 9.96], [-7.26, 4.45, 11.45], [-4.82, 2.95, 11.45], [-2.01, 1.23, 12.88], [-4.78, 1.23, 13.81], [-14.85, -6.17, 13.81], [-6.05, 3.67, 14.62], [-3.25, 1.96, 16.17], [-0.83, 0.42, 16.15], [-17.58, -6.14, 17.43], [-14.86, -6.15, 18.57], [-4.74, 1.29, 18.51], [-1.99, 1.19, 19.49], [-9.36, -7.83, 6.74], [-14.82, -4.48, 6.74], [-12.07, -6.16, 8.03], [-9.31, -6.17, 9.12], [-10.83, -8.63, 9.12], [-16.11, -3.7, 9.96], [-13.31, -5.42, 11.45], [-10.86, -6.92, 11.45], [-16.11, -3.7, 12.88], [-10.82, -8.63, 13.81], [-9.31, -6.17, 13.81], [-12.08, -6.16, 14.56], [-9.31, -7.88, 16.03], [-14.88, -4.47, 16.08], [-12.17, -6.25, 17.37], [-9.41, -6.21, 18.38], [-10.82, -8.67, 18.4], [-16.03, -3.45, 18.79], [-4.89, -3.71, 31.57], [-7.1, -2.33, 31.66], [-4.22, 1.54, 31.27], [-8.14, -4.49, 30.85], [-5.68, -0.42, 30.79], [-3.87, -1.97, 30.13], [-7.48, 1.19, 30.07], [-8.9, -1.22, 29.79], [-6.29, -2.83, 29.27], [-11.78, 0.53, 28.84], [-10.19, 2.98, 28.52], [-6.69, -0.31, 28.38], [-4.47, -1.19, 27.78], [-6.99, -5.26, 27.73], [-3.52, 1.1, 27.23], [-5.29, -3.46, 27.02], [-7.67, -2.0, 26.66], [-10.85, 1.9, 26.27], [-5.91, 0.87, 25.87], [-3.52, -0.6, 25.49], [-6.81, -4.24, 25.32], [-14.29, -8.15, 24.78], [-5.19, -2.35, 24.77], [-6.97, -0.77, 24.18], [-11.49, 0.84, 24.04], [-1.95, -1.58, 23.63], [-4.57, 0.0, 23.18], [-7.23, 1.61, 22.83], [-8.65, -0.64, 22.51], [-4.19, -2.48, 22.53], [-6.45, -1.71, 21.75], [-3.94, 2.36, 21.55], [-7.52, -3.9, 21.31], [-5.5, 0.34, 20.78], [-3.3, -0.99, 20.69], [-8.01, 0.43, 20.18], [-11.43, -5.35, 31.57], [-13.65, -3.97, 31.66], [-10.76, -0.1, 31.27], [-14.68, -6.13, 30.85], [-12.22, -2.07, 30.79], [-10.41, -3.61, 30.13], [-14.02, -0.45, 30.07], [-15.45, -2.86, 29.79], [-12.83, -4.48, 29.27], [-10.27, -6.05, 28.84], [-8.68, -3.6, 28.52], [-13.23, -1.96, 28.38], [-11.01, -2.84, 27.78], [-13.54, -6.9, 27.73], [-10.06, -0.54, 27.23], [-11.84, -5.11, 27.02], [-14.22, -3.64, 26.66], [-9.34, -4.68, 26.27], [-12.46, -0.77, 25.87], [-10.07, -2.25, 25.51], [-13.35, -5.91, 25.31], [-9.25, 0.09, 24.84], [-11.72, -4.02, 24.73], [-13.51, -2.44, 24.17], [-9.96, -5.73, 23.98], [-8.5, -3.16, 23.68], [-11.07, -1.61, 23.26], [-13.73, -0.01, 22.84], [-15.21, -2.36, 22.49], [-10.65, -4.07, 22.41], [-12.94, -3.37, 21.7], [-10.55, 0.76, 21.64], [-14.02, -5.54, 21.22], [-12.09, -1.15, 21.05], [-9.52, -2.14, 20.84], [-14.57, -1.26, 20.22], [-6.4, 2.87, 31.57], [-8.61, 4.25, 31.66], [-9.25, -6.68, 31.27], [-9.64, 2.09, 30.85], [-10.71, -8.64, 30.79], [-16.96, -5.25, 30.13], [-12.51, -7.03, 30.07], [-2.36, 0.42, 29.79], [-7.8, 3.74, 29.27], [-5.24, 2.17, 28.84], [-15.23, -5.24, 28.52], [-11.72, -8.54, 28.38], [-17.56, -4.48, 27.78], [-8.5, 1.32, 27.73], [-8.55, -7.12, 27.23], [-6.8, 3.11, 27.02], [-1.13, -0.35, 26.66], [-15.89, -6.33, 26.27], [-10.95, -7.35, 25.87], [-16.62, -3.89, 25.5], [-8.33, 2.33, 25.32], [-7.73, -6.49, 24.83], [-18.31, -5.65, 24.79], [-12.02, -9.01, 24.09], [-4.96, 2.44, 24.01], [-15.04, -4.87, 23.68], [-17.66, -3.27, 23.24], [-12.21, -6.62, 22.87], [-2.19, 0.77, 22.46], [-17.35, -5.82, 22.56], [-19.57, -4.92, 21.55], [-9.0, -5.79, 21.54], [-9.15, 2.65, 20.96], [-10.29, -7.78, 20.81], [-16.1, -4.25, 21.15], [-12.08, -6.33, 20.03]], "relaxed_positions_A": [[-11.87, -2.9, 6.74], [-9.29, -4.48, 6.74], [-14.59, -1.22, 8.03], [-11.83, -1.23, 9.12], [-13.34, -3.7, 9.12], [-10.57, -3.7, 9.96], [-7.77, -5.42, 11.45], [-13.38, -1.98, 11.45], [-10.57, -3.7, 12.88], [-13.34, -3.7, 13.81], [-11.83, -1.23, 13.81], [-14.59, -1.22, 14.64], [-11.8, -2.92, 16.19], [-9.32, -4.37, 16.18], [-14.51, -1.02, 17.53], [-11.84, -1.29, 18.6], [-13.4, -3.81, 18.54], [-10.76, -3.95, 19.46], [-6.33, -2.9, 6.74], [-11.8, 0.45, 6.74], [-9.05, -1.22, 8.03], [-6.29, -1.23, 9.12], [-7.81, -3.7, 9.12], [-5.03, -3.7, 9.96], [-10.28, -0.48, 11.45], [-7.84, -1.98, 11.45], [-5.03, -3.7, 12.88], [-7.8, -3.7, 13.81], [-6.29, -1.23, 13.81], [-9.04, -1.21, 14.75], [-6.25, -2.91, 16.28], [-11.81, 0.51, 16.27], [-8.96, -1.11, 18.01], [-6.12, -1.18, 18.7], [-7.82, -3.71, 18.73], [-4.92, -3.6, 19.92], [-8.85, 2.03, 6.74], [-6.26, 0.45, 6.74], [-3.52, -1.22, 8.03], [-8.81, 3.7, 9.12], [-10.32, 1.23, 9.12], [-7.55, 1.23, 9.96], [-4.75, -0.48, 11.45], [-10.35, 2.95, 11.45], [-7.55, 1.23, 12.88], [-10.32, 1.23, 13.81], [-8.81, 3.7, 13.81], [-3.53, -1.24, 14.7], [-8.76, 1.98, 16.23], [-6.31, 0.48, 16.22], [-3.49, -1.23, 17.74], [-8.74, 3.72, 18.6], [-10.27, 1.38, 18.74], [-6.49, 2.84, 20.24], [-14.89, -7.83, 6.74], [-12.31, -9.42, 6.74], [-17.61, -6.16, 8.03], [-14.85, -6.17, 9.12], [-4.78, 1.23, 9.12], [-13.59, -8.63, 9.96], [-7.26, 4.45, 11.45], [-4.82, 2.95, 11.45], [-2.01, 1.23, 12.88], [-4.78, 1.23, 13.81], [-14.85, -6.17, 13.81], [-6.05, 3.69, 14.63], [-3.24, 1.97, 16.18], [-0.82, 0.45, 16.16], [-17.59, -6.12, 17.46], [-14.83, -6.15, 18.6], [-4.72, 1.3, 18.56], [-1.98, 1.22, 19.55], [-9.36, -7.83, 6.74], [-14.82, -4.48, 6.74], [-12.07, -6.16, 8.03], [-9.31, -6.17, 9.12], [-10.83, -8.63, 9.12], [-16.11, -3.7, 9.96], [-13.31, -5.42, 11.45], [-10.86, -6.92, 11.45], [-16.11, -3.7, 12.88], [-10.82, -8.63, 13.81], [-9.31, -6.17, 13.81], [-12.09, -6.16, 14.56], [-9.33, -7.87, 16.04], [-14.88, -4.46, 16.1], [-12.18, -6.22, 17.39], [-9.43, -6.18, 18.38], [-10.85, -8.64, 18.43], [-16.09, -3.42, 18.9], [-4.89, -3.76, 31.62], [-7.1, -2.38, 31.7], [-4.22, 1.49, 31.32], [-8.14, -4.54, 30.9], [-5.68, -0.47, 30.84], [-3.87, -2.02, 30.18], [-7.48, 1.14, 30.11], [-8.91, -1.27, 29.83], [-6.29, -2.89, 29.31], [-11.78, 0.47, 28.88], [-10.19, 2.93, 28.56], [-6.69, -0.37, 28.43], [-4.47, -1.25, 27.82], [-6.99, -5.31, 27.77], [-3.52, 1.05, 27.27], [-5.29, -3.52, 27.06], [-7.68, -2.05, 26.7], [-10.85, 1.84, 26.32], [-5.91, 0.82, 25.92], [-3.52, -0.65, 25.53], [-6.82, -4.29, 25.35], [-14.27, -8.21, 24.8], [-5.18, -2.41, 24.8], [-6.97, -0.83, 24.22], [-11.49, 0.79, 24.08], [-1.94, -1.62, 23.63], [-4.57, -0.05, 23.22], [-7.24, 1.57, 22.84], [-8.63, -0.68, 22.54], [-4.17, -2.52, 22.55], [-6.44, -1.76, 21.77], [-3.96, 2.29, 21.58], [-7.51, -3.94, 21.31], [-5.51, 0.31, 20.8], [-3.3, -1.02, 20.69], [-8.02, 0.37, 20.19], [-11.43, -5.41, 31.62], [-13.65, -4.02, 31.7], [-10.76, -0.15, 31.32], [-14.68, -6.19, 30.9], [-12.22, -2.12, 30.84], [-10.41, -3.66, 30.18], [-14.02, -0.51, 30.11], [-15.45, -2.92, 29.83], [-12.83, -4.53, 29.31], [-10.27, -6.1, 28.88], [-8.68, -3.65, 28.56], [-13.23, -2.01, 28.43], [-11.02, -2.89, 27.82], [-13.54, -6.96, 27.77], [-10.06, -0.6, 27.27], [-11.84, -5.16, 27.06], [-14.22, -3.7, 26.7], [-9.34, -4.73, 26.32], [-12.46, -0.83, 25.92], [-10.07, -2.3, 25.56], [-13.35, -5.96, 25.35], [-9.25, 0.03, 24.87], [-11.7, -4.08, 24.75], [-13.49, -2.5, 24.22], [-9.94, -5.78, 24.03], [-8.51, -3.21, 23.67], [-11.06, -1.67, 23.28], [-13.74, -0.07, 22.9], [-15.17, -2.39, 22.55], [-10.66, -4.16, 22.4], [-12.95, -3.43, 21.76], [-10.56, 0.7, 21.65], [-13.98, -5.65, 21.25], [-12.13, -1.19, 21.08], [-9.51, -2.13, 20.83], [-14.56, -1.29, 20.25], [-6.4, 2.81, 31.62], [-8.61, 4.2, 31.7], [-9.25, -6.73, 31.32], [-9.65, 2.04, 30.9], [-10.72, -8.7, 30.84], [-16.96, -5.31, 30.18], [-12.51, -7.08, 30.11], [-2.36, 0.37, 29.83], [-7.8, 3.69, 29.31], [-5.24, 2.12, 28.88], [-15.23, -5.3, 28.56], [-11.72, -8.59, 28.43], [-17.56, -4.54, 27.82], [-8.5, 1.27, 27.77], [-8.55, -7.17, 27.27], [-6.8, 3.06, 27.06], [-1.13, -0.41, 26.7], [-15.89, -6.38, 26.32], [-10.95, -7.4, 25.92], [-16.63, -3.94, 25.55], [-8.34, 2.28, 25.35], [-7.72, -6.55, 24.88], [-18.29, -5.71, 24.83], [-12.0, -9.07, 24.12], [-4.96, 2.39, 24.06], [-15.03, -4.92, 23.69], [-17.64, -3.34, 23.27], [-12.18, -6.65, 22.91], [-2.18, 0.72, 22.48], [-17.36, -5.89, 22.57], [-19.57, -4.98, 21.59], [-8.96, -5.86, 21.62], [-9.15, 2.6, 20.99], [-10.3, -7.82, 20.86], [-16.03, -4.31, 21.24], [-11.97, -6.26, 20.05]], "largest_force_eV_per_A": 0.08}, "notes_on_the_results": {"warnings": ["The joined cell has rearranged, moving an atom of Sb in TiSb₂ by 2.1 Å and an atom of Ti in Ti₅Si₄ by 2.1 Å, and another search could end elsewhere."]}, "run_times": ["structure search with the learned potential PET-MAD and D3 (198 atoms): 582 s on 16 vCPUs (AMD EPYC).", "r²SCAN+rVV10 relaxation of a slab in our DFT code, 7 runs (90 to 198 atoms): 98 to 996 s each on 16 vCPUs (AMD EPYC).", "r²SCAN+rVV10 single point of a slab in our DFT code, 7 runs (90 to 198 atoms): 93 to 680 s each on 16 vCPUs (AMD EPYC, Intel Xeon)."]}